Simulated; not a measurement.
{"formula": "BaAu2VSe4", "space_group": "I222", "property": "magnetic moments under pressure", "method": {"name": "r²SCAN+rVV10, from cells of slightly less and more volume with the shape and atoms relaxed, at 0 K", "program": "dft", "known_error": "In our tests of r²SCAN on three strongly magnetic metals, the net moment's fall with pressure was within 12% of the measured one in two of them, but three times too small in YFe₂, and in 29 crystals whose d ln m/d ln V was 1 or more, another meta-GGA found no magnetic order in half, and typically differed by a factor of two in the rest."}, "notes": ["The values leave out spin–orbit coupling.", "The remaining notes are on the crystal's structure and ground state.", "r²SCAN+rVV10 can give a metal moments that are too large, or that the real one lacks, and can choose the wrong order."], "caution": "Some of these results are doubtful; see the notes after them.", "values": {"log_moment_slope_with_log_volume": null, "hydrostatic_bulk_modulus_GPa": 27.9}, "structure": {"cell": {"a": 6.542, "b": 7.869, "c": 8.358}, "sites": [["Ba", "2a", 0, 0, 0], ["Au", "4j", 0, 0.5, 0.1686], ["V", "2c", 0, 0, 0.5], ["Se", "8k", 0.1929, 0.18, 0.3316]], "relaxed_in": "r²SCAN+rVV10", "starting_structure": "a calculated one from the Open Quantum Materials Database"}, "ground_state": {"method": "r²SCAN+rVV10", "program": "dft", "energy_above_hull_meV_per_atom": 84, "magnetic_order": "antiferromagnetic", "kind_of_order_is_decided_in_this_method": false}, "notes_on_the_results": {"notes": ["With 2% less and more volume (steps of 0.02 in ln V), and the shape and atoms relaxed, in the same magnetic order, the pressure changes by +0.55 and −0.57 GPa, which is a bulk modulus of 27.9 GPa. Each 1% of volume changes a by −0.07%, b by 0.91% and c by 0.16%.", "The integral of the spin density's size, which is 0.20 μB per atom, changes by +3.45% when squeezed and by −1.22% when stretched. Those make no single slope, as where the spin state changes. The squeezed side alone gives a d ln m/d ln V of −1.72 and the stretched side −0.61, and neither counts as a result.", "The remaining notes are on the crystal's structure and ground state.", "The magnetic order is undecided, since the lowest states are too close to rank with confidence.", "The ground state's bands, in r²SCAN+rVV10, touch or overlap only slightly, and that functional can close a real gap."]}, "run_times": {"this_property": ["r²SCAN+rVV10 relaxation in a fixed cell, 9 runs (16 atoms, 192 k-points, spin-polarised): from 98 s (3 steps) to 7.9 min (5 steps) on 16 vCPUs, summing to 36 min."]}}